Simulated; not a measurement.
{"formula": "HfMnP", "space_group": "Pnma", "property": "electric field gradients and quadrupole couplings", "method": {"name": "r²SCAN", "program": "dft", "known_error": "In our tests on 74 crystals, none a known magnet or with a U, 83 quadrupole couplings lay typically 10% from the measured ones, but small ones can be far off, and in four salts with nearly degenerate d orbitals Fe's Mössbauer splittings were mostly 1.6 to 3 times too large."}, "notes": ["The gradients are for atoms at rest. Vzz is the tensor's principal value of largest size. A coupling is the size of eQVzz/h, for the isotope's tabulated quadrupole moment Q (Stone, IAEA, INDC(NDS)-0833, 2021).", "Spin–orbit coupling is left out, which can move the gradients at and beside Hf. In our tests it moved some heavy elements' by next to nothing, and Bi's in Bi₂Se₃ by over half.", "The gradients are those of the magnetic state, whose order, uneven filling of the orbitals or slight distortion can give a site a gradient or an asymmetry that the structure's symmetry forbids. Where it makes a site's atoms differ, the largest is given. An NQR line leaves out the hyperfine field of that order, which would split it.", "The remaining notes are on the crystal's structure and ground state.", "r²SCAN can give a metal moments that are too large, or that the real one lacks, and can choose the wrong order."], "caution": "Some of these results are doubtful; see the notes after them.", "structure": {"cell": {"a": 6.377, "b": 3.584, "c": 7.513}, "sites": [["Hf", "4c", 0.0349, 0.25, 0.1748], ["Mn", "4c", 0.135, 0.25, 0.56], ["P", "4c", 0.2633, 0.25, 0.8703]], "relaxed_in": "r²SCAN", "starting_structure": "a calculated one from the Materials Project"}, "values": {"sites": {"Hf": {"Vzz_1e21_V_per_m2": -6.25, "asymmetry": 0.11, "isotope": "177Hf", "quadrupole_coupling_size_MHz": 510, "highest_NQR_line_MHz": 109}, "Mn": {"Vzz_1e21_V_per_m2": -1.61, "asymmetry": 0.82, "Vzz_axis": "at 89° to its shortest bond (to P)", "isotope": "55Mn", "quadrupole_coupling_size_MHz": 12.8, "highest_NQR_line_MHz": 3.49}, "P": {"Vzz_1e21_V_per_m2": 1.74, "asymmetry": 0.79}}}, "ground_state": {"method": "r²SCAN", "program": "dft", "energy_above_hull_meV_per_atom": 0, "magnetic_order": "ferromagnetic"}, "notes_on_the_results": {"notes": ["By Löwdin's projections, Mn's d orbitals hold 5.95 electrons, and dxy + dx²−y² − (dxz + dyz)/2 − dz² is −0.06, with z along the axis of Vzz. These counts move charge from anions to cations, so they compare only between sites with like neighbours, and to about 0.03 electron. A positive imbalance makes Vzz more positive, but uneven p orbitals, which aren't counted, often outweigh it.", "At Hf and P, a coarser mesh of k-points may change the gradient by up to a quarter, or by 0.04 × 10²¹ V/m² where it is small.", "Where the asymmetry is near 1, Vzz's sign and axis say little.", "The remaining notes are on the crystal's structure and ground state.", "Learned potentials relaxed some other structures of this formula and put them higher, and DFT didn't calculate them, so one may still be lower."]}, "run_times": {"this_property": ["r²SCAN single point with electric field gradients, 2 runs (12 atoms, spin-polarised): 38 s (540 k-points) and 67 s (1,092 k-points) on 16 vCPUs (AMD EPYC).", "r²SCAN single point (12 atoms, 540 k-points, spin-polarised): 52 s on 16 vCPUs (AMD EPYC).", "Together these used 42 vCPU-minutes."]}}